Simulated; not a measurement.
{"series": "decomposition of an adsorbed fragment, as the face changes (reaction: AsH₂* → AsH* + H*; crystal: Si; cover of the other sites: none; other atom's group: H)", "what_changes": "the face", "about": "These values are gathered from the members' own records, and the series may have further members that aren't given here. A pair of members is compared in the methods that have both. The methods disagree on it if two put it in opposite orders, each by more than any stated margin, and it's otherwise too close to tell if one is within that margin. Signs are counted likewise. A percentage is null where the mean size is within the margin. Agreement between methods doesn't show that they're right.", "quantities": [{"quantity": "the barrier from the lowest earlier minimum on the surface to the saddle, in eV", "methods_and_checks": ["Plane-wave PAW DFT on slabs in the DFT code, with no zero-point terms. A learned potential proposed the structures, r²SCAN+rVV10 converged them, and any other method is a single point on those. This sort of step missed our check against measurements. Against a barrier that we estimated from the measured lifetime of SiH₃ on Si(001) and an assumed prefactor, with zero-point terms added and the lowest of our mechanisms, r²SCAN+rVV10 was 0.34 eV too low (36% of its size). On the same structures the error was 0.34 eV (37%) in HSE06-D3(BJ), 0.53 eV (56%) in rev-vdW-DF2, 0.40 eV (43%) in RPBE. RPBE has no dispersion term, so can put a state that dispersion binds, as it does a large adsorbed molecule, far too high. The methods' agreement is therefore also counted without it."], "members": [{"member": "(001)-2×1 with rebonded SB steps, at two neighbouring rebonded atoms at a step's foot (Si–AsH₂ and Si–H)", "note": "Its own record lists a doubt. In one of its states a bare dimer is flat, and the methods disagree on what that costs. The program warned of one of its states in rev-vdW-DF2 and RPBE.", "r²SCAN+rVV10": 0.78, "HSE06-D3(BJ)": 0.93, "rev-vdW-DF2": 0.81, "RPBE": 0.94}, {"member": "(001)-2×1, at the two atoms of one dimer (Si–AsH₂ and Si–H)", "note": "Its own record lists a doubt. In one of its states a bare dimer is flat, and the methods disagree on what that costs.", "r²SCAN+rVV10": 0.64, "HSE06-D3(BJ)": 0.84, "rev-vdW-DF2": 0.89, "RPBE": 0.94}], "agreement": {"margin": 0.03, "all methods but RPBE": {"on_each_member's_sign": {"agree": 2, "disagree": 0}, "on_each_pair's_order": {"agree": 0, "disagree": 1}}, "all methods": {"on_each_member's_sign": {"agree": 2, "disagree": 0}, "on_each_pair's_order": {"agree": 0, "disagree": 1}}, "HSE06-D3(BJ) against r²SCAN+rVV10": {"on_each_member's_sign": {"agree": 2, "disagree": 0}, "on_each_pair's_order": {"agree": 1, "disagree": 0}, "mean_difference": 0.175, "mean_absolute_difference_as_percent_of_the_mean_size": 24.6, "mean_absolute_difference_in_changes_between_members_as_percent_of_their_mean_size": 35.7}, "rev-vdW-DF2 against r²SCAN+rVV10": {"on_each_member's_sign": {"agree": 2, "disagree": 0}, "on_each_pair's_order": {"agree": 0, "disagree": 1}, "mean_difference": 0.14, "mean_absolute_difference_as_percent_of_the_mean_size": 19.7, "mean_absolute_difference_in_changes_between_members_as_percent_of_their_mean_size": 157.1}, "RPBE against r²SCAN+rVV10": {"on_each_member's_sign": {"agree": 2, "disagree": 0}, "on_each_pair's_order": {"agree": 0, "disagree": 0, "too_close_to_tell": 1}, "mean_difference": 0.23, "mean_absolute_difference_as_percent_of_the_mean_size": 32.4, "mean_absolute_difference_in_changes_between_members_as_percent_of_their_mean_size": 100.0}}}, {"quantity": "the largest rise on the whole way from the reactants to the products, any desorption included, in eV", "methods_and_checks": ["Plane-wave PAW DFT on slabs in the DFT code, with no zero-point terms. A learned potential proposed the structures, r²SCAN+rVV10 converged them, and any other method is a single point on those. This sort of step missed our check against measurements. Against a barrier that we estimated from the measured lifetime of SiH₃ on Si(001) and an assumed prefactor, with zero-point terms added and the lowest of our mechanisms, r²SCAN+rVV10 was 0.34 eV too low (36% of its size). On the same structures the error was 0.34 eV (37%) in HSE06-D3(BJ), 0.53 eV (56%) in rev-vdW-DF2, 0.40 eV (43%) in RPBE. RPBE has no dispersion term, so can put a state that dispersion binds, as it does a large adsorbed molecule, far too high. The methods' agreement is therefore also counted without it."], "members": [{"member": "(001)-2×1 with rebonded SB steps, at two neighbouring rebonded atoms at a step's foot (Si–AsH₂ and Si–H)", "note": "Its own record lists a doubt. In one of its states a bare dimer is flat, and the methods disagree on what that costs. The program warned of one of its states in rev-vdW-DF2 and RPBE.", "r²SCAN+rVV10": 0.78, "HSE06-D3(BJ)": 0.93, "rev-vdW-DF2": 0.81, "RPBE": 0.94}, {"member": "(001)-2×1, at the two atoms of one dimer (Si–AsH₂ and Si–H)", "note": "Its own record lists a doubt. In one of its states a bare dimer is flat, and the methods disagree on what that costs.", "r²SCAN+rVV10": 0.64, "HSE06-D3(BJ)": 0.84, "rev-vdW-DF2": 0.89, "RPBE": 0.94}], "agreement": {"margin": 0.03, "all methods but RPBE": {"on_each_member's_sign": {"agree": 2, "disagree": 0}, "on_each_pair's_order": {"agree": 0, "disagree": 1}}, "all methods": {"on_each_member's_sign": {"agree": 2, "disagree": 0}, "on_each_pair's_order": {"agree": 0, "disagree": 1}}, "HSE06-D3(BJ) against r²SCAN+rVV10": {"on_each_member's_sign": {"agree": 2, "disagree": 0}, "on_each_pair's_order": {"agree": 1, "disagree": 0}, "mean_difference": 0.175, "mean_absolute_difference_as_percent_of_the_mean_size": 24.6, "mean_absolute_difference_in_changes_between_members_as_percent_of_their_mean_size": 35.7}, "rev-vdW-DF2 against r²SCAN+rVV10": {"on_each_member's_sign": {"agree": 2, "disagree": 0}, "on_each_pair's_order": {"agree": 0, "disagree": 1}, "mean_difference": 0.14, "mean_absolute_difference_as_percent_of_the_mean_size": 19.7, "mean_absolute_difference_in_changes_between_members_as_percent_of_their_mean_size": 157.1}, "RPBE against r²SCAN+rVV10": {"on_each_member's_sign": {"agree": 2, "disagree": 0}, "on_each_pair's_order": {"agree": 0, "disagree": 0, "too_close_to_tell": 1}, "mean_difference": 0.23, "mean_absolute_difference_as_percent_of_the_mean_size": 32.4, "mean_absolute_difference_in_changes_between_members_as_percent_of_their_mean_size": 100.0}}}]}